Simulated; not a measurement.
{"formula": "LaRhPdIn", "space_group": "P-6m2", "property": "plasma frequency and Fermi velocity", "method": {"name": "r²SCAN", "program": "The DFT code and BoltzTraP2 26.3.1", "known_error": "In our tests on 28 metals, its plasma frequencies missed the measured ones by 13% in the median and were mostly too high, most of all in the magnets Fe and FeSn, at 1.7 and 2.6 times the measured."}, "notes": ["BoltzTraP2 interpolated the bands from 264 irreducible k-points. The sums over the Fermi surface are at 300 K, without spin–orbit coupling. The plasma frequency is Drude's, unscreened. All electrons are taken to have one mean free path λ, which isn't calculated. Correlations that make electrons heavier are left out."], "structure": {"cell": {"a": 4.602, "c": 9.407}, "sites": [["La", "1a", 0, 0, 0], ["La", "1d", "1/3", "2/3", 0.5], ["Rh", "2g", 0, 0, 0.3184], ["Pd", "2h", "1/3", "2/3", 0.1701], ["In", "2i", "2/3", "1/3", 0.2574]], "relaxed_in": "r²SCAN", "starting_structure": "a calculated one from the Open Quantum Materials Database"}, "values": {"plasma_frequency_eV": 3.88, "rms_fermi_velocity_1e5_m_per_s": 4.94, "resistivity_times_mean_free_path_1e-16_ohm_m2": 16.7, "lowest_plasma_frequency_eV": 2.93, "highest_plasma_frequency_eV": 4.27, "resistivity_times_mean_free_path_along_best_axis_1e-16_ohm_m2": 14.2, "resistivity_times_mean_free_path_along_worst_axis_1e-16_ohm_m2": 25.9}, "ground_state": {"method": "r²SCAN", "program": "dft", "energy_above_hull_meV_per_atom": 34, "magnetic_order": "none"}, "notes_on_the_results": {"notes": ["The plasma frequency is 4.27 eV in the ab plane and 2.93 along c, with a root mean square of 3.88. On their own k-mesh, these sums have 0.51 states per eV and atom at the Fermi level.", "The resistivity times λ is 14.2 × 10⁻¹⁶ Ω m² in the ab plane and 25.9 along c, with a harmonic mean of 16.7."]}, "run_times": {"this_property": ["r²SCAN single point with band energies, 2 runs (8 atoms, 405 k-points): 27 s (bands at 42 k-points) and 36 s (bands at 96 k-points) on 4 vCPUs (Intel Xeon).", "r²SCAN single point with band energies, 3 runs (8 atoms, 405 k-points): from 14 s to 19 s (both of those: bands at 320 k-points) on 16 vCPUs (AMD EPYC), summing to 49 s.", "BoltzTraP2, band interpolation and Boltzmann transport, 3 runs (8 atoms): from 4 s (5 bands, 96 irreducible k-points) to 6 s (4 bands, 42 irreducible k-points) on 4 vCPUs (Intel Xeon), summing to 14 s.", "Together these used 18 vCPU-minutes."]}}